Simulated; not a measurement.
{"formula": "SrCaMgAsP", "space_group": "Cmc2_1", "property": "Bader charges", "method": {"name": "r²SCAN+rVV10, with Bader's analysis of the density", "program": "our DFT code", "known_error": "In our tests on over 100 crystals, our DFT code's and VASP's mean charges of an element differed by 0.01 e in the median, and by about 0.3 e at most, in perchlorates, where our DFT code's match a calculation with all the electrons."}, "notes": ["A Bader charge is not an oxidation state: in a salt it's usually smaller, and in an alloy it also counts how the atoms share the space.", "Our own script averages the atoms' charges, and gives any maximum of the density on a bond between two like atoms of a non-metal or metalloid to those atoms.", "The remaining notes are on the crystal's structure and ground state.", "The gap in r²SCAN+rVV10 is typically 20 to 30% too narrow, by our tests."], "structure": {"cell": {"a": 4.328, "b": 16.911, "c": 6.91}, "sites": [["Sr", "4a", 0, 0.1967, 0], ["Ca", "4a", 0, 0.0266, 0.2957], ["Mg", "4a", 0, 0.4052, 0.1354], ["As", "4a", 0, 0.1697, 0.5337], ["P", "4a", 0, 0.4443, 0.5052]], "relaxed_in": "r²SCAN+rVV10", "starting_structure": "a calculated one from the Open Quantum Materials Database"}, "values": {"mean_charges_e": {"Sr": 1.45, "Ca": 1.39, "Mg": 1.57, "As": -2.2, "P": -2.2}, "mean_basin_volumes_Å3": {"Sr": 20.8, "Ca": 14.0, "Mg": 6.8, "As": 46.1, "P": 38.8}}, "ground_state": {"method": "r²SCAN+rVV10", "program": "our DFT code", "energy_above_hull_meV_per_atom": 1, "magnetic_order": "none"}, "run_times": {"this_property": ["Our DFT code, r²SCAN+rVV10 single point with Bader charges (10 atoms, 162 k-points): 35 s on 4 vCPUs (AMD EPYC)."]}}